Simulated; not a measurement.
{"property": "binding energies and charge levels of a defect pair", "host": "orthorhombic Si₂N₂O", "formula": "Si2N2O", "space_group": "Cmc2_1", "defect": "O on a site of N next to a vacancy of N", "symbol": "O_N–v_N", "method": "The defects' values and the gaps are calculated by DFT, and not measured. The main ones are the hybrid HSE06's, with PBE0's and r²SCAN's beside them where those were obtained. The program is the DFT code, a plane-wave PAW code, at 420 eV, with one mean-value k-point in each supercell. In every functional the cell is held at r²SCAN's lattice, and the host's sites and the distances between them are r²SCAN's. At each charge r²SCAN relaxed many starts in the small cell (sites, bonds made or broken, spins and random moves), and the best of those in the main cell. HSE06 then relaxed the best few at the charges that might be stable, with further starts where a carrier might settle on one atom. PBE0, whose gap is wider, relaxed HSE06's lowest states again. Charged cells have Kumagai and Oba's correction (Phys. Rev. B 89, 195205), by our own code, with the static permittivity. Band edges are the perfect crystal's in the same functional, a hybrid's from a coarse mesh plus r²SCAN's change to a fine one, and they aren't shifted to the measured gap. As a check of the size, r²SCAN's lowest structures were relaxed again in the large cell. There is no spin–orbit coupling, dispersion term or vibrational energy. Each run's spin is collinear and fixed. Open shells with no net spin were tried only on dangling bonds in a covalent crystal, or where some moments had turned over by themselves. Holes on separate anions were mostly tried only with parallel spins, so their net spin is undecided.", "known_error": "Against 60 measured levels of pairs, most of them in Si and none a deep one in an oxide, this method's HSE06 missed by 0.09 eV on average and by at most 0.42, so close levels or spins may be in the wrong order, and 14 of the 60 came out metastable or at or beyond a band's edge. Against 18 measured binding energies HSE06 missed by 0.21 eV on average and by at most 0.74, nearly always binding too strongly. Other functionals' values weren't checked against measurements. Levels in wide-gap oxides and nitrides are probably less sure, since they move with the share of exact exchange. The large cell moved about 95% of r²SCAN's levels and bindings by 0.09 eV or less, though it tends to move a layered host's further. Searching 61 defects again, with three times the random moves, found a lower state in HSE06 for 5 of them, by 0.2 to 0.5 eV, and at 7 of 183 stable charges.", "definitions": "The two parts are nearest neighbours of their kinds of site, and an interstitial lies beside its partner or on an atom beside it. A binding energy is the separate parts' energy less the pair's, so it's positive where they attract. At a fixed charge the parts share it in the cheapest way that their counted states allow, which may leave a hole (h⁺) or an electron (e⁻) to the crystal. At a given Fermi level each has its own stable charge, and electrons come and go at that level. A neutral defect is the lowest of its neutral state and its charged ones with their carriers given to the crystal, at the band's edge or self-trapped. Each charge has the lowest sites, shape and spin that were found for it, so a level may join states on unlike sites. Levels are thermodynamic. Stable charges, structures and unlabelled values are HSE06's. A level at or just beyond an edge is of a localised state, and may lie inside the real gap, above all where HSE06's is too narrow. Another functional's values are for the same charges, from its own valence band, and may lie outside its own gap. They're left out where no such state was obtained in it, or its lowest isn't counted. A state isn't counted if a carrier has over 30% of its weight spread on the far half of the atoms, so shallow, hydrogen-like levels are missing, and such a donor or acceptor shows as charged across the gap. Nor is one in which the host breaks down at an extreme charge, by joining its anions with more holes than the parts bring or by further atoms leaving their sites, though most that have a milder charge's shape do count, as do most pairs with v_O at +2. Such states weren't searched in full. A state's energy is its cell's less the perfect cell's, with its electrons exchanged at the valence band's top and no reservoir for its atoms. Its nearest atoms are in Å from its middle. An atom's moment is the spin in its share of the cell, which can be a neighbour's dangling bond's. A small v is a vacancy.", "notes_with_values_in_HSE06_unless_they_name_another_method": ["Some of these results are doubtful; see the notes after them."], "band_gap_eV": {"HSE06": 6.61, "PBE0": 7.36, "r2SCAN": 5.61}, "binding_energies": {"at_fixed_charge": [{"reaction": "O_N(+1) + v_N(+1) → O_N–v_N(+2)", "binding_eV": {"HSE06": -0.46, "PBE0": -0.46, "r2SCAN": -0.56, "r2SCAN_in_the_large_cell": -0.52}}, {"reaction": "O_N(+1) + v_N(-1) → O_N–v_N(0)", "binding_eV": {"HSE06": 2.21, "PBE0": 2.22, "r2SCAN": 2.19, "r2SCAN_in_the_large_cell": 2.26}}, {"reaction": "O_N(0) + v_N(-1) → O_N–v_N(-1)", "binding_eV": {"HSE06": 1.62, "PBE0": 1.62, "r2SCAN": 1.6, "r2SCAN_in_the_large_cell": 1.62}}, {"reaction": "O_N(-1) + v_N(-1) → O_N–v_N(-2)", "binding_eV": {"HSE06": 0.54, "PBE0": 0.55, "r2SCAN": 0.52, "r2SCAN_in_the_large_cell": 0.5}}], "by_fermi_level_in_HSE06": [{"fermi_level": "the valence band's top", "reaction": "O_N(+1) + v_N(+3) + 2 e⁻ → O_N–v_N(+2)", "binding_eV": {"HSE06": -1.3}}, {"fermi_level": "mid-gap", "reaction": "O_N(+1) + v_N(0) + e⁻ → O_N–v_N(0)", "binding_eV": {"HSE06": 1.91}}, {"fermi_level": "the conduction band's bottom", "reaction": "O_N(-3) + v_N(-2) → O_N–v_N(-2) + 3 e⁻", "binding_eV": {"HSE06": -0.72}}], "between_neutral_defects_in_HSE06": {"binding_eV": {"HSE06": 3.27}, "with_their_carriers_in_the_crystal": []}}, "stable_charges_in_HSE06": [2, 0, -1, -2], "charge_transition_levels": [{"transition": "(+2/0)", "above_valence_band_eV": {"HSE06": 1.97, "PBE0": 2.36, "r2SCAN": 1.3, "r2SCAN_in_the_large_cell": 1.28}, "below_conduction_band_in_HSE06_eV": 4.64}, {"transition": "(0/-1)", "above_valence_band_eV": {"HSE06": 5.26, "PBE0": 5.66, "r2SCAN": 4.51, "r2SCAN_in_the_large_cell": 4.53}, "below_conduction_band_in_HSE06_eV": 1.35}, {"transition": "(-1/-2)", "above_valence_band_eV": {"HSE06": 5.52, "PBE0": 5.91, "r2SCAN": 4.93, "r2SCAN_in_the_large_cell": 4.96}, "below_conduction_band_in_HSE06_eV": 1.09}], "levels_of_metastable_charges_between": [{"transition": "(+2/+1)", "above_valence_band_eV": {"HSE06": 2.09, "r2SCAN": 1.33}, "below_conduction_band_in_HSE06_eV": 4.52}, {"transition": "(+1/0)", "above_valence_band_eV": {"HSE06": 1.85, "r2SCAN": 1.27}, "below_conduction_band_in_HSE06_eV": 4.76}], "levels_at_or_just_beyond_an_edge_in_HSE06": [{"transition": "(+4/+2)", "above_valence_band_eV": {"HSE06": -0.2, "PBE0": 0.19, "r2SCAN": -0.91, "r2SCAN_in_the_large_cell": -0.93}, "below_conduction_band_in_HSE06_eV": 6.8, "below_conduction_band_in_PBE0_eV": 7.17}, {"transition": "(-2/-4)", "above_valence_band_eV": {"HSE06": 6.77, "PBE0": 7.17, "r2SCAN": 6.06, "r2SCAN_in_the_large_cell": 6.13}, "below_conduction_band_in_HSE06_eV": -0.17, "below_conduction_band_in_PBE0_eV": 0.19}], "parts_alone": {"O_N": {"stable_charges_in_HSE06": [1, -1, -3], "charge_transition_levels": [{"transition": "(+1/-1)", "above_valence_band_eV": {"HSE06": 4.56, "PBE0": 4.95, "r2SCAN": 3.88, "r2SCAN_in_the_large_cell": 3.87}, "below_conduction_band_in_HSE06_eV": 2.05}, {"transition": "(-1/-3)", "above_valence_band_eV": {"HSE06": 6.2, "PBE0": 6.59, "r2SCAN": 5.52, "r2SCAN_in_the_large_cell": 5.56}, "below_conduction_band_in_HSE06_eV": 0.41}], "levels_of_metastable_charges_between": [{"transition": "(+1/0)", "above_valence_band_eV": {"HSE06": 4.67, "PBE0": 5.06, "r2SCAN": 3.91, "r2SCAN_in_the_large_cell": 3.9}, "below_conduction_band_in_HSE06_eV": 1.94}, {"transition": "(0/-1)", "above_valence_band_eV": {"HSE06": 4.44, "PBE0": 4.84, "r2SCAN": 3.85, "r2SCAN_in_the_large_cell": 3.84}, "below_conduction_band_in_HSE06_eV": 2.17}, {"transition": "(-1/-2)", "above_valence_band_eV": {"HSE06": 6.38, "PBE0": 6.78, "r2SCAN": 5.7, "r2SCAN_in_the_large_cell": 5.75}, "below_conduction_band_in_HSE06_eV": 0.22}, {"transition": "(-2/-3)", "above_valence_band_eV": {"HSE06": 6.01, "PBE0": 6.4, "r2SCAN": 5.34, "r2SCAN_in_the_large_cell": 5.36}, "below_conduction_band_in_HSE06_eV": 0.6}]}, "v_N": {"stable_charges_in_HSE06": [3, 1, 0, -1, -2], "charge_transition_levels": [{"transition": "(+3/+1)", "above_valence_band_eV": {"HSE06": 0.42, "PBE0": 0.81, "r2SCAN": -0.35, "r2SCAN_in_the_large_cell": -0.35}, "below_conduction_band_in_HSE06_eV": 6.19}, {"transition": "(+1/0)", "above_valence_band_eV": {"HSE06": 3.0, "PBE0": 3.39, "r2SCAN": 2.32, "r2SCAN_in_the_large_cell": 2.31}, "below_conduction_band_in_HSE06_eV": 3.61}, {"transition": "(0/-1)", "above_valence_band_eV": {"HSE06": 3.61, "PBE0": 4.0, "r2SCAN": 3.03, "r2SCAN_in_the_large_cell": 3.03}, "below_conduction_band_in_HSE06_eV": 3.0}, {"transition": "(-1/-2)", "above_valence_band_eV": {"HSE06": 6.16, "PBE0": 6.56, "r2SCAN": 5.38, "r2SCAN_in_the_large_cell": 5.4}, "below_conduction_band_in_HSE06_eV": 0.45}], "levels_of_metastable_charges_between": [{"transition": "(+3/+2)", "above_valence_band_eV": {"HSE06": 0.88, "PBE0": 1.27, "r2SCAN": 0.02, "r2SCAN_in_the_large_cell": -0.02}, "below_conduction_band_in_HSE06_eV": 5.73}], "levels_at_or_just_beyond_an_edge_in_HSE06": [{"transition": "(-2/-3)", "above_valence_band_eV": {"HSE06": 6.73, "PBE0": 7.13, "r2SCAN": 6.08, "r2SCAN_in_the_large_cell": 6.12}, "below_conduction_band_in_HSE06_eV": -0.12, "below_conduction_band_in_PBE0_eV": 0.23}]}}, "states": [{"method": "HSE06", "charge": 4, "stable_for_fermi_levels_eV": null, "net_spin_μB": 0, "structure": "One O lies on a 3-fold site of N, with 3 Si at 1.74 to 1.78 Å. One Si lies between the sites, with 3 O at 1.57 to 1.79 Å, 1 N at 1.68 Å and 1 Si at 2.48 Å. A 3-fold site of N is empty, 2.91 Å from the O and 2.77 Å from the Si. A 4-fold site of Si is empty, 1.80 Å from the O and 1.05 Å from the Si. The two empty sites are 1.72 Å apart. Those two atoms are 1.74 Å apart. Of the host's other atoms, these have drawn together: N–Si from 3.23 to 2.00 Å and Si–Si from 3.04 to 2.54 Å.", "energy_eV": {"HSE06": 202.671}, "of_which_Kumagai_Oba_correction_eV": 3.621}, {"method": "HSE06", "charge": 3, "stable_for_fermi_levels_eV": null, "net_spin_μB": 1, "structure": "One O lies on a 3-fold site of N, with 3 Si at 1.75 to 1.79 Å. A 3-fold site of N is empty, 2.92 Å from the O. Of the host's other atoms, these have drawn together: Si–Si from 3.04 to 2.55 Å and N–Si from 3.23 to 2.02 Å. Its largest moments, in μB, are 0.51 on Si and 0.13 on Si.", "energy_eV": {"HSE06": 203.148}, "of_which_Kumagai_Oba_correction_eV": 2.07}, {"method": "HSE06", "charge": 2, "stable_for_fermi_levels_eV": [0.0, 1.97], "net_spin_μB": 0, "structure": "One O lies on a 3-fold site of N, with 3 Si at 1.75 to 1.81 Å. A 3-fold site of N is empty, 2.91 Å from the O. Of the host's other atoms, these have drawn together: Si–Si from 3.04 to 2.55 Å and Si–N from 3.23 to 2.04 Å.", "energy_eV": {"HSE06": 202.274}, "of_which_Kumagai_Oba_correction_eV": 0.885, "nearest_atoms": ["O -0.27 0.73 1.23", "Si 0.52 -0.55 0.22", "Si -0.63 0.48 -1.83", "Si -0.67 0.53 2.91", "Si -0.69 2.28 0.46", "Si 0.79 -3.10 -2.45"], "next_state_found": {"method": "HSE06", "higher_by_eV": {"HSE06": 0.05}, "net_spin_μB": 0, "structure": "One O lies on a 3-fold site of N, with 3 Si at 1.75 to 1.82 Å. A 3-fold site of N is empty, 2.85 Å from the O. Of the host's other atoms, these have drawn together: Si–Si from 3.04 to 2.55 Å and Si–N from 3.23 to 2.05 Å."}}, {"method": "HSE06", "charge": 1, "stable_for_fermi_levels_eV": null, "net_spin_μB": 1, "structure": "One O lies on a 3-fold site of N, with 3 Si at 1.70 to 2.15 Å. A 3-fold site of N is empty, 2.93 Å from the O. Its largest moments, in μB, are 0.28 on Si, 0.23 on Si and 0.16 on Si.", "energy_eV": {"HSE06": 204.364}, "of_which_Kumagai_Oba_correction_eV": 0.214}, {"method": "HSE06", "charge": 0, "stable_for_fermi_levels_eV": [1.97, 5.26], "net_spin_μB": 0, "structure": "One O lies on a 3-fold site of N, with 2 Si at 1.64 to 1.65 Å. A 3-fold site of N is empty, 3.06 Å from the O. Of the host's other atoms, these have drawn together: Si–Si from 2.96 to 2.48 Å and Si–Si from 2.94 to 2.30 Å.", "energy_eV": {"HSE06": 206.21}, "of_which_Kumagai_Oba_correction_eV": 0, "nearest_atoms": ["O -0.33 -0.80 1.26", "Si 0.77 0.99 -0.30", "Si -0.62 -0.52 2.85", "Si -0.56 -0.47 -1.79", "Si -0.64 -2.22 0.47", "Si 0.94 2.57 -1.97"], "next_state_found": {"method": "HSE06", "higher_by_eV": {"HSE06": 0.21}, "net_spin_μB": 0, "structure": "One O lies on a 3-fold site of N, with 2 Si at 1.64 to 1.65 Å. A 3-fold site of N is empty, 3.01 Å from the O. Of the host's other atoms, these have drawn together: Si–Si from 2.94 to 2.31 Å and Si–Si from 3.04 to 2.43 Å."}}, {"method": "HSE06", "charge": -1, "stable_for_fermi_levels_eV": [5.26, 5.52], "net_spin_μB": 1, "structure": "One O lies on a 3-fold site of N, with 2 Si at 1.63 to 1.65 Å. A 3-fold site of N is empty, 3.09 Å from the O. Of the host's other atoms, these have drawn together: Si–Si from 2.96 to 2.36 Å and Si–Si from 2.94 to 2.25 Å. Its largest moments, in μB, are 0.33 on Si and 0.21 on Si.", "energy_eV": {"HSE06": 211.471}, "of_which_Kumagai_Oba_correction_eV": 0.301, "nearest_atoms": ["O -0.33 -0.81 1.28", "Si 0.66 0.98 -0.31", "Si -0.45 -0.43 -1.85", "Si -0.62 -0.50 2.85", "Si -0.64 -2.19 0.44", "Si 0.88 2.50 -1.96"], "next_state_found": {"method": "HSE06", "higher_by_eV": {"HSE06": 0.1}, "net_spin_μB": 1, "structure": "One O lies 0.31 Å from a 3-fold site of N, with 2 Si at 1.62 to 1.64 Å. A 3-fold site of N is empty, 3.06 Å from the O. Of the host's other atoms, these have drawn together: Si–Si from 2.94 to 2.28 Å and Si–Si from 3.04 to 2.37 Å. Its largest moments, in μB, are 0.35 on Si, 0.19 on Si and 0.10 on Si."}}, {"method": "HSE06", "charge": -2, "stable_for_fermi_levels_eV": [5.52, 6.61], "net_spin_μB": 0, "structure": "One O lies between the sites, with 2 Si at 1.63 to 1.70 Å. A 3-fold site of N is empty, 1.26 Å from the O. Of the host's other atoms, these have drawn together: Si–Si from 2.94 to 2.37 Å, Si–Si from 3.04 to 2.30 Å and Si–Si from 2.94 to 2.46 Å.", "energy_eV": {"HSE06": 216.989}, "of_which_Kumagai_Oba_correction_eV": 1.081, "nearest_atoms": ["O -0.22 -0.59 0.03", "Si -0.14 0.49 1.34", "Si -0.16 2.07 -0.55", "Si 1.03 -1.42 -0.60"], "next_state_found": {"method": "HSE06", "higher_by_eV": {"HSE06": 0.08}, "net_spin_μB": 0, "structure": "One O lies 0.61 Å from a 3-fold site of N, with 2 Si at 1.58 to 1.68 Å. Of the host's other atoms, these have drawn together: Si–Si from 3.04 to 2.50 Å, Si–Si from 2.94 to 2.35 Å and Si–Si from 2.96 to 2.31 Å."}}, {"method": "HSE06", "charge": -3, "stable_for_fermi_levels_eV": null, "net_spin_μB": 1, "structure": "One O lies between the sites, with 2 Si at 1.67 Å. A 3-fold site of N is empty, 1.83 Å from the O. A 3-fold site of N is empty, 1.14 Å from the O. The two empty sites are 2.81 Å apart. Of the host's other atoms, these have drawn together: Si–Si from 2.94 to 2.34 Å, Si–Si from 3.04 to 2.28 Å and Si–Si from 2.94 to 2.45 Å. Its largest moments, in μB, are 0.34 on Si and 0.18 on Si.", "energy_eV": {"HSE06": 223.779}, "of_which_Kumagai_Oba_correction_eV": 2.405}, {"method": "HSE06", "charge": -4, "stable_for_fermi_levels_eV": null, "net_spin_μB": 0, "structure": "One O lies between the sites, with 2 Si at 1.72 to 1.73 Å. A 3-fold site of N is empty, 3.55 Å from the O. A 3-fold site of N is empty, 1.90 Å from the O. The two empty sites are 2.81 Å apart. Of the host's other atoms, these have drawn together: Si–Si from 2.94 to 2.34 Å, Si–Si from 3.04 to 2.33 Å and Si–Si from 2.94 to 2.46 Å.", "energy_eV": {"HSE06": 230.536}, "of_which_Kumagai_Oba_correction_eV": 4.049}, {"method": "HSE06", "charge": -5, "stable_for_fermi_levels_eV": null, "net_spin_μB": 1, "structure": "One O lies between the sites, with 2 Si at 1.72 to 1.75 Å. A 3-fold site of N is empty, 4.09 Å from the O. A 3-fold site of N is empty, 2.24 Å from the O. The two empty sites are 2.81 Å apart. Of the host's other atoms, these have drawn together: Si–Si from 2.94 to 2.30 Å, Si–Si from 3.04 to 2.27 Å and Si–Si from 3.14 to 2.55 Å. Its largest moments, in μB, are 0.28 on Si, 0.18 on Si and 0.14 on Si.", "energy_eV": {"HSE06": 238.217}, "of_which_Kumagai_Oba_correction_eV": 6.223}], "search": {"charges_tried": [-6, -5, -4, -3, -2, -1, 0, 1, 2, 3, 4], "r2SCAN_relaxations_in_the_small_cell": 667, "r2SCAN_relaxations_in_the_main_cell": 91, "HSE06_relaxations": 46}, "host_crystal": {"lattice": "relaxed in r²SCAN", "primitive_cell_Å": ["0.0000 0.0000 4.8561", "4.4422 2.7507 0.0000", "-4.4422 2.7507 0.0000"], "atoms_Å": ["Si -2.8714 3.5795 4.8557", "Si 2.8714 1.9219 2.4276", "Si 2.8714 3.5795 4.8557", "Si -2.8714 1.9219 2.4276", "O 0.0000 1.1598 0.2482", "O 0.0000 4.3416 2.6763", "N -2.5025 3.4336 3.1812", "N 2.5025 2.0679 0.7531", "N 2.5025 3.4336 3.1812", "N -2.5025 2.0679 0.7531"], "static_permittivity_in_r2SCAN_xx_yy_zz": [5.3, 6.1, 6.4], "supercells": {"small": {"atoms": 80, "nearest_image_Å": 10.4}, "main": {"atoms": 160, "nearest_image_Å": 13.5, "matrix": [[-2, 2, 1], [-2, -2, -1], [0, -2, 1]], "k_point": [0.23, 0.27, -0.25]}, "large": {"atoms": 320, "nearest_image_Å": 17.2}}}, "notes_on_the_results": {"notes_with_values_in_HSE06_unless_they_name_another_method": ["O_N–v_N(+4) is metastable: in r²SCAN the same atoms are 0.24 eV lower as another defect, which isn't counted and wasn't itself searched. There: One O lies on a 3-fold site of N, with 3 Si at 1.62 to 1.91 Å. One O lies on a 3-fold site of N, with 3 Si at 1.62 to 1.97 Å. A 2-fold site of O is empty, 2.73 Å from the O and 2.86 Å from the O. Those two atoms are 2.80 Å apart.", "O_N–v_N(+4) has a charge correction of 3.6 eV, so its energy is less sure.", "O_N–v_N(+4) fits a point charge poorly, so its correction may be off by 0.2 eV, by a rough estimate.", "O_N–v_N(-4) has a charge correction of 4.0 eV, so its energy is less sure.", "O_N(-3) has more electrons than such parts usually hold, near the conduction band, so some may be the host's own.", "v_N(+3) is metastable: in r²SCAN the same atoms are 1.28 eV lower as another defect, which isn't counted and wasn't itself searched. There: One O lies on a 3-fold site of N, with 3 Si at 1.65 to 1.90 Å. A 2-fold site of O is empty, 2.71 Å from the O.", "v_N(0) is metastable: in r²SCAN the same atoms are 0.38 eV lower as another defect, which isn't counted and wasn't itself searched. There: One O lies 0.37 Å from a 3-fold site of N, with 2 Si at 1.64 to 1.65 Å. A 2-fold site of O is empty, 3.08 Å from the O. Of the host's other atoms, these have drawn together: Si–Si from 3.14 to 2.43 Å. Its largest moments, in μB, are 0.59 on Si, 0.10 on O and 0.10 on Si.", "In r²SCAN, at some Fermi levels, the atoms of v_N are lower as another defect of charge 0, which isn't counted. There: One O lies 0.37 Å from a 3-fold site of N, with 2 Si at 1.64 to 1.65 Å. A 2-fold site of O is empty, 3.08 Å from the O. Of the host's other atoms, these have drawn together: Si–Si from 3.14 to 2.43 Å. Its largest moments, in μB, are 0.59 on Si, 0.10 on O and 0.10 on Si."]}, "run_times": ["search of many r²SCAN relaxations, four at a time, in the small cell, 16 runs (79 to 80 atoms): 497 to 1,451 s each on 16 vCPUs (AMD EPYC, Intel Xeon).", "r²SCAN relaxation, in the main cell, 92 runs: 28 to 280 s each on 8 vCPUs (AMD EPYC, Intel Xeon).", "HSE06 band edges, in the primitive cell (10 atoms): 25 s on 32 vCPUs (AMD EPYC).", "r²SCAN band edges, in the primitive cell, 2 runs (10 atoms): 5 to 22 s each on 32 vCPUs (AMD EPYC).", "HSE06 relaxation, in the main cell, 47 runs: 5 to 17 s each on one H100.", "r²SCAN relaxation, in the large cell, 8 runs: 4 to 8 s each on one H100.", "PBE0 relaxation, in the main cell, 8 runs: 5 to 7 s each on one H100.", "PBE0 band edges, in the primitive cell (10 atoms): 18 s on 32 vCPUs (AMD EPYC)."]}